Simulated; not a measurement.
{"material": "amorphous SiO₂/largely crystalline HfO₂ with an oxide layer of 75% In and 25% Ca", "family": "dipole layers between amorphous silica and largely crystalline hafnia", "design": {"dopant": "Ca", "codopant": "In", "share": 75}, "added_cations_1e14_per_cm2": {"Ca": 1.81, "In": 5.44}, "method": "Learned potentials made this structure. NEP89 quenched the two films, and PET-MAD relaxed them, and then, with every mass set to 25 u, melted the middle of the stack at 5000 K, held it at 3200 K for 4.5 ps, cooled it to 1400 K in 9 ps and then to 100 K, and relaxed it. r²SCAN at 500 eV (PAW, Γ point, dipole correction) then relaxed it for up to 12 steps, towards 0.12 eV/Å. Atoms tagged 0 stayed where the potentials put them, and those tagged 2 moved as one body. The undoped stacks' and crystalline oxides' values were calculated beforehand in the DFT code, with the same PAW files. A threshold shift is the vacuum step of a blank, which is the same stack with a layer of HfO₂, less this stack's.", "check_against_measurements": "This method missed its check: for six elements, differences between mean shifts were 0.32 V off, where 0.25 was allowed and predicting no change gives 0.44. That supports a large change's direction, and not its size. The other quantities are unchecked. No measured shift was compared for Ca. No measured shift was compared for In.", "limits": "There is no silicon channel, gate metal or fixed charge, and the layer was put at the interface by hand. The potentials have no explicit long-range electrostatics. PET-MAD's energies favour large dipoles more than r²SCAN's do, so it probably exaggerates differences between layers. The slab's free faces can set its gap. The melt's height is fixed by an assumed volume for each oxide, which the added thickness mostly repeats.", "note": "This is one small glass. Its step scatters from glass to glass by 0.6 to 1.2 V, depending on the layer, so only the mean of many is a prediction. A state's shares are as the DFT code divides it among the atoms, and another division would give other shares.", "zero_of_the_shifts": "The blank only adds HfO₂ to HfO₂, which should shift nothing, yet its vacuum step lies 0.26 ± 0.05 V from that of the stack with no layer, for an unknown cause. So the zero of these shifts is unsure by about that much, and those from the blank were mostly more negative than the measured ones.", "threshold_shift_of_all_cells_V": {"mean": -0.485, "standard_error": 0.079, "cells": 127, "mean_from_the_stack_with_no_layer": -0.219}, "r2SCAN": {"vacuum_step_hafnia_less_silica_eV": -1.195, "slab_gap_eV": 3.011, "highest_filled_state_shares": {"O": 0.95, "Si": 0.02, "Hf": 0.0, "In": 0.01, "Ca": 0.01}, "lowest_empty_state_shares": {"O": 0.54, "Si": 0.03, "Hf": 0.08, "In": 0.34, "Ca": 0.01}, "threshold_shift_V": 0.22, "largest_force_left_eV_per_angstrom": 0.08, "dopants": {"Ca": {"effective_coordination_number": 3.07, "oxygen_bond_angstrom": 2.239, "share_of_its_oxygens_on_Si": 0.86, "share_of_its_oxygens_on_Hf": 0.14}, "In": {"effective_coordination_number": 4.79, "oxygen_bond_angstrom": 2.15, "share_of_its_oxygens_on_Si": 0.42, "share_of_its_oxygens_on_Hf": 0.67}}, "Si_O_Si_bridges": 41, "oxygens_on_one_Si": 15, "O_O_bonds": 0}, "structure_from_the_learned_potentials": {"cell_angstrom": [10.5, 10.5, 29.0], "elements": "O O O O O O Si O Si Si Si O O O O O Si Si Si O O O O O O Si Si Si O O O Si O O O O Si O O O O Si O O O O Si Si O O Si Si O O Si O O O O O Si Si Si Si O O O Si O O O Si O O Hf O O Hf O Hf O O O Hf O Hf O O O O Hf O Hf Hf Hf Hf O O O O O O Hf O O O Hf O Hf O O O O Hf O O Hf Hf O O O Hf O O Hf O Hf O O O Hf Hf O O O Hf Hf O O O O Hf O O In O O In O O O O O In In Ca In In O O O O Ca", "tags": "1011100110110100010100100110001000010111100100001000111100111110010101012111221222212211122121112112112221111211222212122112211221112212211122211111111111111111111", "positions_angstrom": [[7.893, 2.583, 9.951], [5.072, 6.774, 6.526], [5.674, 6.2, 10.014], [0.946, 6.522, 10.036], [9.596, 8.763, 11.318], [7.881, 7.636, 6.189], [1.552, 8.604, 6.531], [4.84, 8.739, 10.295], [4.213, 5.462, 9.859], [4.148, 9.952, 6.364], [8.17, 9.475, 11.083], [1.87, 4.988, 12.234], [2.979, 3.093, 6.433], [1.201, 7.661, 12.217], [3.766, 5.393, 8.256], [9.77, 1.144, 8.62], [4.413, 2.364, 6.664], [6.203, 6.643, 15.497], [8.202, 1.289, 9.024], [4.24, 4.025, 10.474], [1.189, 4.68, 8.015], [5.832, 3.13, 6.356], [0.392, 10.161, 12.932], [2.469, 7.542, 7.396], [9.342, 5.638, 5.468], [1.842, 6.368, 11.384], [4.044, 9.789, 11.229], [9.357, 4.074, 5.914], [6.7, 7.83, 8.38], [0.802, 9.751, 7.395], [3.318, 6.519, 10.759], [0.252, 5.694, 8.876], [4.373, 0.968, 5.816], [9.897, 6.681, 7.875], [2.63, 5.498, 5.933], [7.214, 8.122, 10.986], [3.447, 0.871, 8.818], [9.91, 2.607, 11.556], [0.79, 9.921, 10.028], [5.51, 3.105, 15.799], [8.02, 4.529, 11.78], [7.42, 2.819, 6.636], [1.883, 1.278, 8.634], [2.55, 9.576, 11.754], [0.444, 3.66, 5.826], [4.423, 2.023, 8.253], [1.805, 4.212, 6.558], [0.62, 0.262, 8.634], [4.866, 10.269, 12.574], [3.784, 10.035, 7.956], [9.432, 7.019, 6.335], [6.34, 7.835, 6.803], [7.474, 5.563, 15.571], [9.758, 4.661, 9.743], [6.062, 7.742, 9.874], [9.831, 4.142, 16.306], [8.34, 2.939, 5.228], [7.462, 1.465, 7.57], [1.239, 3.309, 18.458], [3.994, 0.682, 10.336], [4.315, 4.234, 15.656], [2.387, 3.8, 13.275], [5.398, 8.134, 18.039], [3.541, 6.37, 6.981], [8.438, 3.956, 7.312], [7.835, 10.37, 9.748], [2.795, 9.296, 5.658], [8.932, 3.675, 10.782], [5.598, 9.187, 6.238], [7.749, 10.428, 12.342], [0.24, 7.899, 5.792], [0.782, 9.26, 11.55], [7.766, 3.141, 21.754], [3.685, 4.308, 14.154], [10.401, 8.242, 18.13], [4.977, 0.282, 15.272], [7.765, 10.142, 21.754], [3.927, 1.388, 22.251], [8.954, 1.419, 20.101], [1.262, 6.637, 23.346], [7.809, 1.39, 23.711], [10.294, 6.639, 21.952], [10.293, 3.138, 21.954], [6.755, 3.094, 19.628], [2.556, 4.887, 23.722], [1.262, 3.137, 23.346], [8.915, 9.868, 18.035], [0.615, 7.077, 16.543], [8.054, 3.291, 18.176], [7.809, 4.889, 23.709], [6.516, 3.136, 23.34], [3.182, 1.123, 17.781], [9.179, 4.888, 22.238], [3.21, 3.112, 18.962], [9.505, 6.062, 16.04], [7.824, 10.14, 19.639], [0.116, 1.387, 23.767], [9.208, 4.95, 20.13], [9.056, 8.32, 20.094], [5.369, 1.386, 23.772], [5.144, 2.928, 18.389], [3.108, 3.931, 16.77], [1.262, 10.136, 23.347], [0.115, 4.888, 23.768], [2.515, 6.64, 21.765], [6.501, 5.062, 19.689], [7.884, 6.482, 19.636], [8.77, 1.906, 14.761], [5.303, 1.121, 17.171], [10.292, 10.137, 21.955], [6.355, 0.917, 19.229], [1.516, 9.693, 18.483], [5.04, 10.137, 21.959], [6.516, 6.636, 23.34], [2.556, 1.39, 23.723], [5.369, 8.386, 23.772], [3.179, 10.209, 19.44], [9.179, 1.388, 22.239], [0.171, 1.453, 16.785], [2.514, 3.142, 21.763], [7.766, 6.641, 21.753], [2.901, 6.671, 19.62], [6.192, 7.828, 16.631], [2.557, 8.389, 23.72], [3.928, 8.387, 22.249], [4.71, 9.652, 17.992], [8.929, 0.308, 16.183], [5.369, 4.887, 23.771], [7.808, 8.388, 23.708], [2.287, 1.64, 15.389], [1.719, 0.108, 16.569], [1.163, 3.16, 16.204], [0.115, 8.386, 23.768], [5.04, 3.137, 21.959], [3.696, 8.44, 20.207], [6.516, 10.136, 23.341], [9.18, 8.387, 22.238], [1.089, 7.048, 19.182], [3.594, 1.511, 20.186], [6.574, 8.231, 19.194], [5.04, 6.636, 21.957], [3.927, 4.887, 22.25], [2.514, 10.143, 21.764], [3.519, 4.789, 20.01], [6.335, 9.613, 14.113], [7.209, 1.209, 16.723], [1.147, 3.726, 14.307], [9.891, 3.157, 19.273], [4.919, 5.724, 15.805], [9.682, 6.885, 14.219], [2.976, 2.37, 12.68], [8.842, 6.831, 17.828], [8.202, 9.563, 14.903], [0.614, 8.35, 14.446], [3.247, 0.561, 13.861], [5.074, 2.473, 11.479], [7.69, 3.292, 16.038], [9.399, 1.229, 12.928], [4.252, 7.02, 18.19], [6.3, 7.434, 14.071], [0.045, 9.449, 16.214], [2.332, 9.472, 14.955], [8.082, 6.522, 12.643]]}, "structure_after_r2SCAN": {"cell_angstrom": [10.5, 10.5, 29.0], "elements": "O O O O O O Si O Si Si Si O O O O O Si Si Si O O O O O O Si Si Si O O O Si O O O O Si O O O O Si O O O O Si Si O O Si Si O O Si O O O O O Si Si Si Si O O O Si O O O Si O O Hf O O Hf O Hf O O O Hf O Hf O O O O Hf O Hf Hf Hf Hf O O O O O O Hf O O O Hf O Hf O O O O Hf O O Hf Hf O O O Hf O O Hf O Hf O O O Hf Hf O O O Hf Hf O O O O Hf O O In O O In O O O O O In In Ca In In O O O O Ca", "tags": "1011100110110100010100100110001000010111100100001000111100111110010101012111221222212211122121112112112221111211222212122112211221112212211122211111111111111111111", "positions_angstrom": [[7.892, 2.58, 9.948], [5.072, 6.774, 6.526], [5.723, 6.19, 10.016], [0.974, 6.561, 9.983], [9.631, 8.781, 11.286], [7.881, 7.636, 6.189], [1.552, 8.604, 6.531], [4.863, 8.73, 10.237], [4.254, 5.468, 9.845], [4.148, 9.952, 6.364], [8.204, 9.489, 11.04], [1.9, 4.97, 12.073], [2.979, 3.093, 6.433], [1.254, 7.669, 12.162], [3.766, 5.393, 8.256], [9.77, 1.144, 8.62], [4.413, 2.364, 6.664], [6.242, 6.686, 15.284], [8.202, 1.289, 9.024], [4.288, 4.04, 10.471], [1.189, 4.68, 8.015], [5.832, 3.13, 6.356], [0.472, 10.179, 12.879], [2.469, 7.542, 7.396], [9.342, 5.638, 5.468], [1.885, 6.387, 11.308], [4.093, 9.783, 11.175], [9.357, 4.074, 5.914], [6.7, 7.83, 8.38], [0.802, 9.751, 7.395], [3.365, 6.556, 10.709], [0.252, 5.694, 8.876], [4.373, 0.968, 5.816], [9.897, 6.681, 7.875], [2.63, 5.498, 5.933], [7.246, 8.137, 10.962], [3.447, 0.871, 8.818], [10.001, 2.597, 11.435], [0.83, 9.904, 9.998], [5.58, 3.155, 15.6], [8.055, 4.458, 11.8], [7.42, 2.819, 6.636], [1.883, 1.278, 8.634], [2.604, 9.576, 11.712], [0.444, 3.66, 5.826], [4.423, 2.023, 8.253], [1.805, 4.212, 6.558], [0.62, 0.262, 8.634], [4.94, 10.273, 12.484], [3.784, 10.035, 7.956], [9.432, 7.019, 6.335], [6.34, 7.835, 6.803], [7.521, 5.615, 15.363], [9.745, 4.694, 9.741], [6.09, 7.737, 9.87], [9.895, 4.177, 16.162], [8.34, 2.939, 5.228], [7.462, 1.465, 7.57], [1.316, 3.414, 18.262], [4.029, 0.683, 10.311], [4.377, 4.268, 15.441], [2.435, 3.787, 13.103], [5.463, 8.208, 17.811], [3.541, 6.37, 6.981], [8.438, 3.956, 7.312], [7.838, 10.351, 9.694], [2.795, 9.296, 5.658], [8.961, 3.658, 10.759], [5.598, 9.187, 6.238], [7.797, 10.492, 12.254], [0.24, 7.899, 5.792], [0.825, 9.262, 11.515], [7.881, 3.206, 21.515], [3.774, 4.29, 13.926], [10.467, 8.289, 17.943], [5.028, 0.36, 15.115], [7.88, 10.207, 21.516], [4.042, 1.453, 22.012], [9.074, 1.459, 19.861], [1.376, 6.702, 23.107], [7.924, 1.455, 23.472], [10.408, 6.704, 21.714], [10.408, 3.203, 21.716], [6.79, 3.201, 19.44], [2.671, 4.952, 23.484], [1.377, 3.202, 23.108], [8.962, 9.903, 17.828], [0.678, 7.112, 16.326], [8.066, 3.366, 17.97], [7.924, 4.954, 23.47], [6.631, 3.201, 23.102], [3.232, 1.192, 17.591], [9.294, 4.953, 22.0], [3.27, 3.17, 18.79], [9.55, 6.087, 15.858], [7.888, 10.221, 19.42], [0.23, 1.452, 23.528], [9.28, 5.007, 19.883], [9.151, 8.379, 19.859], [5.484, 1.451, 23.533], [5.197, 3.023, 18.192], [3.174, 3.962, 16.544], [1.377, 10.201, 23.108], [0.23, 4.953, 23.53], [2.63, 6.706, 21.526], [6.549, 5.16, 19.498], [7.956, 6.547, 19.417], [8.88, 1.973, 14.614], [5.367, 1.211, 16.989], [10.407, 10.202, 21.717], [6.425, 1.004, 19.038], [1.586, 9.73, 18.314], [5.155, 10.202, 21.72], [6.631, 6.701, 23.101], [2.671, 1.455, 23.485], [5.484, 8.451, 23.533], [3.261, 10.263, 19.243], [9.294, 1.452, 22.0], [0.233, 1.5, 16.682], [2.629, 3.207, 21.525], [7.882, 6.706, 21.515], [2.984, 6.73, 19.385], [6.248, 7.888, 16.399], [2.672, 8.454, 23.482], [4.043, 8.452, 22.011], [4.79, 9.727, 17.782], [9.001, 0.364, 16.014], [5.484, 4.952, 23.533], [7.923, 8.454, 23.47], [2.286, 1.654, 15.189], [1.785, 0.144, 16.419], [1.23, 3.191, 16.033], [0.23, 8.451, 23.53], [5.155, 3.202, 21.72], [3.795, 8.493, 19.976], [6.631, 10.201, 23.102], [9.295, 8.452, 22.0], [1.165, 7.072, 18.953], [3.712, 1.564, 19.968], [6.644, 8.284, 18.962], [5.155, 6.701, 21.719], [4.042, 4.952, 22.012], [2.629, 10.208, 21.526], [3.62, 4.865, 19.79], [6.386, 9.644, 14.013], [7.275, 1.257, 16.54], [1.206, 3.784, 14.152], [9.928, 3.21, 18.982], [4.955, 5.77, 15.576], [9.732, 6.914, 14.05], [2.979, 2.341, 12.525], [8.9, 6.894, 17.612], [8.259, 9.602, 14.763], [0.738, 8.313, 14.364], [3.276, 0.543, 13.718], [5.136, 2.47, 11.447], [7.751, 3.338, 15.844], [9.49, 1.229, 12.813], [4.304, 7.104, 17.937], [6.342, 7.476, 13.864], [0.115, 9.5, 16.043], [2.448, 9.452, 14.864], [8.13, 6.513, 12.532]]}, "run_times": ["melt and quench of 2 cells with the learned potential PET-MAD, 64 runs (163 atoms): 2,152 to 5,158 s each on 4 vCPUs (AMD EPYC, Intel Xeon).", "r²SCAN relaxation, 127 runs (163 atoms): 127 to 1,056 s each on 16 vCPUs (AMD EPYC, Intel Xeon).", "HSE06 single point, 4 runs (163 atoms): 449 to 488 s each on 16 vCPUs (AMD EPYC)."]}